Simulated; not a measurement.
{"material": "amorphous SiO₂/largely crystalline HfO₂ with an oxide layer of 75% Ce and 25% Nb", "family": "dipole layers between amorphous silica and largely crystalline hafnia", "design": {"dopant": "Nb", "codopant": "Ce", "share": 75}, "added_cations_1e14_per_cm2": {"Ce": 5.44, "Nb": 1.81}, "method": "Learned potentials made this structure. NEP89 quenched the two films, and PET-MAD relaxed them, and then, with every mass set to 25 u, melted the middle of the stack at 5000 K, held it at 3200 K for 4.5 ps, cooled it to 1400 K in 9 ps and then to 100 K, and relaxed it. r²SCAN at 500 eV (PAW, Γ point, dipole correction) then relaxed it for up to 12 steps, towards 0.12 eV/Å. Atoms tagged 0 stayed where the potentials put them, and those tagged 2 moved as one body. The undoped stacks' and crystalline oxides' values were calculated beforehand in the DFT code, with the same PAW files. A threshold shift is the vacuum step of a blank, which is the same stack with a layer of HfO₂, less this stack's.", "check_against_measurements": "This method missed its check: for six elements, differences between mean shifts were 0.32 V off, where 0.25 was allowed and predicting no change gives 0.44. That supports a large change's direction, and not its size. The other quantities are unchecked. No measured shift was compared for Ce. No measured shift was compared for Nb.", "limits": "There is no silicon channel, gate metal or fixed charge, and the layer was put at the interface by hand. The potentials have no explicit long-range electrostatics. PET-MAD's energies favour large dipoles more than r²SCAN's do, so it probably exaggerates differences between layers. The slab's free faces can set its gap. The melt's height is fixed by an assumed volume for each oxide, which the added thickness mostly repeats.", "note": "This is one small glass. Its step scatters from glass to glass by 0.6 to 1.2 V, depending on the layer, so only the mean of many is a prediction. A state's shares are as the DFT code divides it among the atoms, and another division would give other shares.", "zero_of_the_shifts": "The blank only adds HfO₂ to HfO₂, which should shift nothing, yet its vacuum step lies 0.26 ± 0.05 V from that of the stack with no layer, for an unknown cause. So the zero of these shifts is unsure by about that much, and those from the blank were mostly more negative than the measured ones.", "threshold_shift_of_all_cells_V": {"mean": -0.548, "standard_error": 0.058, "cells": 121, "mean_from_the_stack_with_no_layer": -0.285}, "r2SCAN": {"vacuum_step_hafnia_less_silica_eV": -0.975, "slab_gap_eV": 1.357, "highest_filled_state_shares": {"Si": 0.0, "O": 0.93, "Hf": 0.04, "Nb": 0.0, "Ce": 0.03}, "lowest_empty_state_shares": {"Si": 0.0, "O": 0.03, "Hf": 0.0, "Nb": 0.0, "Ce": 0.96}, "threshold_shift_V": -0.878, "largest_force_left_eV_per_angstrom": 0.07, "dopants": {"Ce": {"effective_coordination_number": 4.7, "oxygen_bond_angstrom": 2.218, "share_of_its_oxygens_on_Si": 0.19, "share_of_its_oxygens_on_Hf": 0.77}, "Nb": {"effective_coordination_number": 5.83, "oxygen_bond_angstrom": 1.995, "share_of_its_oxygens_on_Si": 0.09, "share_of_its_oxygens_on_Hf": 0.64}}, "Si_O_Si_bridges": 45, "oxygens_on_one_Si": 6, "O_O_bonds": 0}, "structure_from_the_learned_potentials": {"cell_angstrom": [10.5, 10.5, 30.0], "elements": "Si Si Si O O O O O Si O O O O O O O O O Si O Si O O O Si O O O O O Si O Si O O Si Si O Si Si Si O O O Si O O O Si O O Si O Si Si O O O O O O O O Si O O O Si Si O Si Si Hf O O Hf Hf O Hf O O O O O O Hf O Hf O Hf Hf O O Hf Hf O O O O Hf O O Hf O O O O Hf Hf Hf O Hf O O O O O Hf O O O O O Hf O Hf Hf O Hf O O O Hf O Hf O O O O O Hf O O O O O O Nb O O O O Ce O O O O Ce Ce O O O O Ce Ce Ce O O Nb", "tags": "1010001100100101101101001010101101011000111101100110110100011001010110001221222122211212222212121222111211211122111121211121212211112222212111211111111111111111111111111", "positions_angstrom": [[5.386, 6.428, 11.104], [5.356, 6.507, 6.119], [5.523, 1.588, 9.477], [4.18, 5.397, 5.958], [1.628, 4.806, 5.886], [1.114, 8.47, 8.053], [4.504, 2.338, 10.544], [2.813, 2.596, 12.635], [8.049, 5.33, 6.331], [6.78, 2.412, 8.784], [1.163, 9.855, 12.998], [6.089, 2.103, 6.267], [2.906, 4.525, 8.182], [2.799, 0.354, 11.276], [0.042, 10.028, 6.254], [1.863, 2.521, 10.092], [4.625, 6.743, 12.495], [6.75, 5.894, 5.525], [3.019, 5.587, 9.411], [7.396, 1.982, 11.69], [1.043, 8.726, 6.461], [8.568, 4.162, 12.33], [2.514, 9.02, 5.901], [9.442, 9.755, 8.587], [0.401, 1.871, 9.761], [4.476, 9.098, 7.805], [5.44, 7.74, 10.115], [7.927, 3.803, 6.839], [0.984, 8.808, 10.522], [8.487, 1.21, 7.036], [8.483, 5.495, 11.42], [0.254, 0.605, 10.754], [0.017, 8.71, 9.211], [1.342, 3.405, 18.771], [3.513, 2.834, 6.245], [1.31, 10.102, 11.438], [8.862, 2.631, 11.801], [0.571, 7.324, 5.8], [4.574, 1.642, 6.618], [4.758, 7.742, 8.639], [3.034, 1.995, 11.106], [9.644, 2.712, 10.348], [6.123, 0.315, 10.296], [7.909, 10.048, 12.417], [0.358, 5.767, 6.239], [8.782, 5.073, 9.884], [1.021, 4.435, 12.256], [5.62, 6.753, 7.701], [9.351, 6.058, 8.765], [1.598, 5.742, 10.202], [6.95, 6.068, 11.466], [4.083, 9.208, 6.224], [4.362, 5.329, 10.374], [0.914, 5.939, 11.672], [9.804, 0.37, 7.458], [9.605, 7.439, 9.513], [4.896, 7.964, 5.5], [0.142, 5.61, 7.86], [4.504, 1.344, 8.223], [5.417, 0.469, 12.851], [3.004, 0.603, 15.383], [0.369, 1.413, 8.163], [4.37, 0.25, 5.8], [2.01, 3.831, 13.374], [9.456, 5.36, 5.504], [1.91, 6.893, 12.524], [3.315, 7.041, 8.805], [3.269, 6.566, 13.375], [6.706, 0.488, 11.863], [8.207, 6.273, 7.651], [3.06, 4.377, 6.559], [7.349, 2.369, 7.247], [4.814, 10.221, 20.43], [9.978, 5.148, 24.444], [6.481, 7.955, 24.5], [8.398, 10.026, 20.306], [1.232, 9.106, 24.068], [9.98, 10.398, 24.445], [8.229, 3.855, 24.073], [3.385, 7.697, 14.516], [1.23, 7.636, 22.678], [1.228, 5.112, 22.486], [2.979, 5.148, 24.44], [1.048, 3.55, 14.634], [6.496, 1.008, 20.861], [2.98, 1.272, 22.97], [7.897, 0.738, 18.657], [8.232, 9.105, 24.073], [6.477, 2.705, 24.5], [6.479, 1.269, 22.975], [1.229, 3.856, 24.068], [8.227, 2.384, 22.686], [8.012, 4.342, 15.423], [2.981, 6.522, 22.97], [8.198, 4.872, 20.285], [4.738, 10.361, 22.487], [7.539, 5.943, 18.595], [2.981, 7.958, 24.495], [4.735, 5.112, 22.488], [4.73, 3.856, 24.07], [3.098, 3.618, 20.456], [4.413, 8.433, 19.721], [1.106, 10.331, 20.35], [8.23, 7.635, 22.684], [4.802, 0.945, 18.833], [4.915, 6.185, 18.816], [8.229, 5.109, 22.49], [3.016, 7.172, 18.82], [10.27, 7.716, 19.221], [9.416, 3.062, 14.928], [4.732, 7.636, 22.682], [9.978, 1.27, 22.973], [1.194, 6.013, 18.838], [9.929, 3.74, 20.383], [5.23, 9.373, 15.294], [6.473, 6.317, 20.869], [8.229, 10.36, 22.49], [6.482, 2.224, 19.187], [6.479, 5.146, 24.447], [9.896, 6.244, 20.714], [2.986, 0.743, 20.829], [10.223, 3.148, 16.757], [1.228, 10.361, 22.486], [1.228, 9.69, 17.187], [9.983, 7.958, 24.496], [3.2, 2.339, 18.788], [4.733, 9.106, 24.071], [1.228, 2.385, 22.679], [1.236, 4.729, 20.391], [2.997, 6.172, 20.757], [9.959, 1.077, 20.784], [8.06, 3.466, 18.653], [6.481, 6.52, 22.974], [4.73, 2.386, 22.681], [9.979, 6.521, 22.972], [6.48, 10.396, 24.449], [2.981, 10.398, 24.439], [3.066, 5.006, 13.887], [2.978, 2.708, 24.494], [4.99, 3.579, 18.725], [4.789, 4.852, 20.381], [10.25, 10.119, 18.652], [9.98, 2.708, 24.497], [8.297, 8.291, 19.073], [0.313, 10.39, 15.614], [1.822, 0.812, 18.508], [1.699, 8.575, 19.569], [4.596, 7.852, 16.168], [9.694, 2.018, 13.058], [5.954, 8.417, 17.576], [5.582, 6.266, 15.884], [8.095, 9.364, 15.492], [6.921, 0.18, 16.468], [0.336, 7.946, 17.296], [3.149, 8.677, 17.245], [10.043, 8.972, 20.877], [6.535, 3.726, 20.7], [1.736, 4.59, 16.753], [3.586, 10.273, 13.856], [8.435, 1.39, 15.265], [3.109, 3.167, 16.951], [6.387, 2.222, 16.966], [6.587, 9.045, 20.568], [6.551, 4.593, 16.901], [9.941, 2.184, 18.64], [9.441, 10.197, 14.05], [3.079, 6.175, 16.962], [9.832, 6.364, 11.864], [6.422, 7.583, 19.247]]}, "structure_after_r2SCAN": {"cell_angstrom": [10.5, 10.5, 30.0], "elements": "Si Si Si O O O O O Si O O O O O O O O O Si O Si O O O Si O O O O O Si O Si O O Si Si O Si Si Si O O O Si O O O Si O O Si O Si Si O O O O O O O O Si O O O Si Si O Si Si Hf O O Hf Hf O Hf O O O O O O Hf O Hf O Hf Hf O O Hf Hf O O O O Hf O O Hf O O O O Hf Hf Hf O Hf O O O O O Hf O O O O O Hf O Hf Hf O Hf O O O Hf O Hf O O O O O Hf O O O O O O Nb O O O O Ce O O O O Ce Ce O O O O Ce Ce Ce O O Nb", "tags": "1010001100100101101101001010101101011000111101100110110100011001010110001221222122211212222212121222111211211122111121211121212211112222212111211111111111111111111111111", "positions_angstrom": [[5.416, 6.393, 11.064], [5.356, 6.507, 6.119], [5.551, 1.551, 9.463], [4.18, 5.397, 5.958], [1.628, 4.806, 5.886], [1.114, 8.47, 8.053], [4.572, 2.3, 10.554], [2.841, 2.434, 12.574], [8.049, 5.33, 6.331], [6.78, 2.412, 8.784], [1.383, 9.764, 12.946], [6.089, 2.103, 6.267], [2.906, 4.525, 8.182], [2.924, 0.243, 11.12], [0.042, 10.028, 6.254], [1.922, 2.463, 10.059], [4.633, 6.729, 12.444], [6.75, 5.894, 5.525], [3.037, 5.578, 9.405], [7.427, 1.845, 11.724], [1.043, 8.726, 6.461], [8.54, 4.063, 12.271], [2.514, 9.02, 5.901], [9.442, 9.755, 8.587], [0.445, 1.826, 9.766], [4.476, 9.098, 7.805], [5.452, 7.729, 10.109], [7.927, 3.803, 6.839], [1.005, 8.741, 10.516], [8.487, 1.21, 7.036], [8.493, 5.407, 11.393], [0.361, 0.551, 10.76], [0.017, 8.71, 9.211], [1.657, 2.928, 18.693], [3.513, 2.834, 6.245], [1.448, 10.032, 11.38], [8.881, 2.532, 11.801], [0.571, 7.324, 5.8], [4.574, 1.642, 6.618], [4.758, 7.742, 8.639], [3.096, 1.889, 11.044], [9.662, 2.622, 10.348], [6.156, 0.25, 10.233], [7.987, 9.869, 12.257], [0.358, 5.767, 6.239], [8.817, 5.024, 9.853], [1.028, 4.32, 12.241], [5.62, 6.753, 7.701], [9.351, 6.058, 8.765], [1.626, 5.69, 10.214], [6.967, 6.008, 11.422], [4.083, 9.208, 6.224], [4.391, 5.302, 10.337], [0.927, 5.834, 11.676], [9.804, 0.37, 7.458], [9.595, 7.439, 9.516], [4.896, 7.964, 5.5], [0.142, 5.61, 7.86], [4.504, 1.344, 8.223], [5.492, 0.239, 12.81], [2.92, -0.236, 15.544], [0.369, 1.413, 8.163], [4.37, 0.25, 5.8], [2.067, 3.681, 13.289], [9.456, 5.36, 5.504], [1.913, 6.776, 12.565], [3.315, 7.041, 8.805], [3.308, 6.41, 13.336], [6.774, 0.332, 11.794], [8.207, 6.273, 7.651], [3.06, 4.377, 6.559], [7.349, 2.369, 7.247], [5.146, 9.743, 20.338], [10.308, 4.656, 24.347], [6.811, 7.463, 24.402], [8.731, 9.531, 20.214], [1.561, 8.614, 23.971], [10.31, 9.906, 24.348], [8.558, 3.364, 23.976], [3.46, 7.449, 14.549], [1.56, 7.144, 22.581], [1.558, 4.62, 22.389], [3.308, 4.656, 24.342], [1.198, 3.333, 14.592], [6.802, 0.532, 20.763], [3.31, 0.78, 22.872], [8.218, 0.27, 18.566], [8.561, 8.613, 23.976], [6.806, 2.214, 24.403], [6.808, 0.777, 22.878], [1.559, 3.364, 23.97], [8.557, 1.893, 22.589], [8.22, 4.006, 15.44], [3.31, 6.03, 22.872], [8.524, 4.398, 20.201], [5.068, 9.87, 22.39], [7.828, 5.448, 18.485], [3.31, 7.466, 24.398], [5.065, 4.62, 22.391], [5.06, 3.364, 23.973], [3.408, 3.133, 20.373], [4.783, 7.923, 19.651], [1.444, 9.824, 20.253], [8.56, 7.143, 22.586], [5.131, 0.458, 18.724], [5.254, 5.687, 18.7], [8.558, 4.617, 22.392], [3.337, 6.702, 18.751], [10.607, 7.262, 19.081], [9.596, 2.733, 14.953], [5.062, 7.144, 22.584], [10.307, 0.778, 22.875], [1.523, 5.522, 18.734], [10.25, 3.249, 20.314], [5.394, 9.06, 15.224], [6.805, 5.85, 20.761], [8.559, 9.868, 22.393], [6.802, 1.766, 19.114], [6.809, 4.654, 24.35], [10.223, 5.765, 20.588], [3.319, 0.257, 20.712], [10.507, 2.737, 16.717], [1.558, 9.869, 22.388], [1.536, 9.298, 16.987], [10.312, 7.466, 24.399], [3.501, 1.849, 18.702], [5.063, 8.614, 23.973], [1.557, 1.893, 22.581], [1.548, 4.25, 20.307], [3.334, 5.681, 20.659], [10.288, 0.588, 20.676], [8.385, 2.985, 18.603], [6.811, 6.028, 22.876], [5.06, 1.895, 22.583], [10.309, 6.029, 22.874], [6.81, 9.904, 24.351], [3.311, 9.907, 24.341], [3.169, 4.827, 13.741], [3.307, 2.216, 24.396], [5.285, 3.102, 18.666], [5.098, 4.372, 20.308], [10.584, 9.586, 18.561], [10.31, 2.216, 24.4], [8.608, 7.805, 18.956], [0.313, 9.947, 15.577], [2.102, 0.344, 18.41], [2.038, 8.054, 19.562], [4.858, 7.466, 16.1], [9.765, 1.902, 13.009], [6.278, 7.951, 17.448], [5.804, 5.884, 15.731], [8.184, 8.986, 15.216], [7.174, -0.233, 16.401], [0.772, 7.483, 17.175], [3.51, 8.219, 17.271], [10.358, 8.482, 20.774], [6.85, 3.257, 20.618], [2.004, 4.153, 16.726], [3.758, 9.92, 13.864], [8.639, 1.034, 15.216], [3.399, 2.681, 16.862], [6.666, 1.828, 16.905], [6.919, 8.573, 20.48], [6.71, 4.218, 16.892], [10.246, 1.697, 18.591], [9.578, 9.918, 13.895], [3.409, 5.724, 16.882], [9.85, 6.263, 11.857], [6.73, 7.125, 19.156]]}, "run_times": ["melt and quench of 2 cells with the learned potential PET-MAD, 64 runs (169 atoms): 2,095 to 5,695 s each on 4 vCPUs (AMD EPYC, Intel Xeon).", "r²SCAN relaxation, 127 runs (169 atoms): 546 to 6,864 s each on 16 vCPUs (AMD EPYC, Intel Xeon).", "HSE06 single point, 4 runs (169 atoms): 672 to 1,962 s each on 16 vCPUs (AMD EPYC, Intel Xeon).", "r²SCAN relaxation, with no result as it passed its time limit: 21,604 s on 16 vCPUs (Intel Xeon)."]}